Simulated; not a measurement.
{"formula": "Zr2MnAl3", "space_group": "P6_3/mmc", "property": "plasma frequency and Fermi velocity", "method": {"name": "r²SCAN", "program": "The DFT code and BoltzTraP2 26.3.1", "known_error": "In our tests on 28 metals, its plasma frequencies missed the measured ones by 13% in the median and were mostly too high, most of all in the magnets Fe and FeSn, at 1.7 and 2.6 times the measured."}, "notes": ["BoltzTraP2 interpolated the bands from 1504 irreducible k-points. The sums over the Fermi surface are at 300 K, without spin–orbit coupling, averaged over magnetic domains. The plasma frequency is Drude's, unscreened. All electrons are taken to have one mean free path λ, which isn't calculated. Correlations that make electrons heavier are left out.", "These are the figures of the magnetic order that is given, and can change much with that order.", "The remaining notes are on the crystal's structure and ground state.", "r²SCAN can give a metal moments that are too large, or that the real one lacks, and can choose the wrong order."], "caution": "The crystal's structure or ground state is in some doubt; see the notes after the results.", "values": {"plasma_frequency_eV": 1.6, "rms_fermi_velocity_1e5_m_per_s": 1.97, "resistivity_times_mean_free_path_1e-16_ohm_m2": 40.6, "lowest_plasma_frequency_eV": 1.4, "highest_plasma_frequency_eV": 1.93, "resistivity_times_mean_free_path_along_best_axis_1e-16_ohm_m2": 29.9, "resistivity_times_mean_free_path_along_worst_axis_1e-16_ohm_m2": 49.5}, "structure": {"cell": {"a": 5.32, "c": 8.573}, "sites": [["Zr", "4f", "1/3", "2/3", 0.0606], ["Mn", "2a", 0, 0, 0], ["Al", "6h", 0.8313, 0.6626, 0.25]], "relaxed_in": "r²SCAN", "starting_structure": "a calculated one from the Open Quantum Materials Database"}, "ground_state": {"method": "r²SCAN", "program": "dft", "energy_above_hull_meV_per_atom": 0, "magnetic_order": "antiferromagnetic"}, "notes_on_the_results": {"notes": ["The plasma frequency is 1.40 eV in the ab plane and 1.93 along c, with a root mean square of 1.60. On their own k-mesh, these sums have 0.44 states per eV and atom at the Fermi level.", "The resistivity times λ is 49.5 × 10⁻¹⁶ Ω m² in the ab plane and 29.9 along c, with a harmonic mean of 40.6.", "The remaining notes are on the crystal's structure and ground state.", "A non-collinear magnetic order, of which none was calculated, is likely to be lower.", "In its magnetic order, a distortion shifts atoms by up to 0.03 Å, which is averaged out in the structure that is given."]}, "run_times": {"this_property": ["r²SCAN single point with band energies, 13 runs (24 atoms, 224 k-points, spin-polarised): from 28 s (bands at 45 k-points) to 76 s (bands at 320 k-points) on 16 vCPUs (AMD EPYC), summing to 13 min.", "BoltzTraP2, band interpolation and Boltzmann transport, 5 runs (24 atoms): from 4 s (24 bands, 45 irreducible k-points) to 22 s (26 bands, 1,504 irreducible k-points) on 4 vCPUs (AMD EPYC), summing to 45 s.", "Together these used 3.6 vCPU-hours."]}}